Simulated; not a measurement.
{"formula": "C6H10MnN8O", "space_group": "P-1", "property": "electric field gradients and quadrupole couplings", "method": {"name": "r²SCAN+rVV10", "program": "dft", "known_error": "In our tests on 74 crystals, none a known magnet or with a U, 83 quadrupole couplings lay typically 10% from the measured ones, but small ones can be far off, and in four salts with nearly degenerate d orbitals Fe's Mössbauer splittings were mostly 1.6 to 3 times too large."}, "notes": ["The gradients are for atoms at rest. Vzz is the tensor's principal value of largest size. A coupling is the size of eQVzz/h, for the isotope's tabulated quadrupole moment Q (Stone, IAEA, INDC(NDS)-0833, 2021). A site's number counts its element's sites in the structure's order.", "The gradients are those of the magnetic state, whose order, uneven filling of the orbitals or slight distortion can give a site a gradient or an asymmetry that the structure's symmetry forbids. Where it makes a site's atoms differ, the largest is given. An NQR line leaves out the hyperfine field of that order, which would split it.", "Our tests had no ²H, and no ¹⁴N in a molecule. Where water or a CH₃, NH₃ or NH₄ group turns, a measured coupling is an average, and can be far smaller.", "The remaining notes are on the crystal's structure and ground state.", "r²SCAN makes azides too stable beside N₂. So an azide can seem stable though the real one would release energy by giving off N₂.", "Without a U, the gap in r²SCAN+rVV10 of a compound with moments on an open d shell can be several times too narrow.", "r²SCAN+rVV10 can choose the wrong magnetic order, or give one to a crystal that really has none."], "caution": "Some of these results are doubtful; see the notes after them.", "structure": {"cell": {"a": 7.188, "b": 8.349, "c": 9.165, "alpha": 72.99, "beta": 72.64, "gamma": 88.92}, "sites": [["Mn", "1a", 0, 0, 0], ["Mn", "1e", 0.5, 0.5, 0], ["C", "2i", 0.0532, 0.6594, 0.5782], ["C", "2i", 0.077, 0.4158, 0.2694], ["C", "2i", 0.1701, 0.1496, 0.4726], ["C", "2i", 0.2546, 0.6037, 0.5244], ["C", "2i", 0.2929, 0.2179, 0.3176], ["C", "2i", 0.4087, 0.751, 0.4649], ["O", "2i", 0.1874, 0.9141, 0.1493], ["N", "2i", -0.0008, 0.2112, 0.5243], ["N", "2i", 0.1688, 0.8765, 0.8293], ["N", "2i", 0.1988, 0.2251, 0.8707], ["N", "2i", 0.223, 0.7409, 0.8638], ["N", "2i", 0.2498, 0.3553, 0.2185], ["N", "2i", 0.2785, 0.6056, 0.893], ["N", "2i", 0.3459, 0.2547, 0.8899], ["N", "2i", 0.4954, 0.2895, 0.9069], ["H", "2i", 0.0404, 0.5256, 0.1876], ["H", "2i", 0.1245, 0.8688, 0.2668], ["H", "2i", 0.2091, 0.0449, 0.5581], ["H", "2i", 0.2662, 0.5497, 0.4267], ["H", "2i", 0.2785, 0.5054, 0.6242], ["H", "2i", 0.2987, 0.8467, 0.1228], ["H", "2i", 0.3912, 0.8458, 0.36], ["H", "2i", 0.397, 0.8105, 0.5582], ["H", "2i", 0.4281, 0.1638, 0.2729], ["H", "2i", 0.4447, 0.291, 0.5688]], "relaxed_in": "r²SCAN+rVV10", "starting_structure": "a measured one from the Crystallography Open Database"}, "values": {"sites": {"Mn1": {"Vzz_1e21_V_per_m2": 0.8, "asymmetry": 0.22, "Vzz_axis": "at 62° to its shortest bond (to O)", "isotope": "55Mn", "quadrupole_coupling_size_MHz": 6.38, "highest_NQR_line_MHz": 1.9}, "Mn2": {"Vzz_1e21_V_per_m2": 1.93, "asymmetry": 0.27, "Vzz_axis": "at 78° to its shortest bond (to N)", "isotope": "55Mn", "quadrupole_coupling_size_MHz": 15.4, "highest_NQR_line_MHz": 4.56}, "C1": {"Vzz_1e21_V_per_m2": 3.21, "asymmetry": 0.61}, "C2": {"Vzz_1e21_V_per_m2": 2.91, "asymmetry": 0.81}, "C3": {"Vzz_1e21_V_per_m2": 3.26, "asymmetry": 0.67}, "C4": {"Vzz_1e21_V_per_m2": -0.92, "asymmetry": 0.91}, "C5": {"Vzz_1e21_V_per_m2": 2.85, "asymmetry": 0.76}, "C6": {"Vzz_1e21_V_per_m2": 0.97, "asymmetry": 0.2}, "O": {"Vzz_1e21_V_per_m2": -13.2, "asymmetry": 0.71, "isotope": "17O", "quadrupole_coupling_size_MHz": 8.2, "highest_NQR_line_MHz": 2.28}, "N1": {"Vzz_1e21_V_per_m2": -9.25, "asymmetry": 0.41, "isotope": "14N", "quadrupole_coupling_size_MHz": 4.57, "highest_NQR_line_MHz": 3.89}, "N2": {"Vzz_1e21_V_per_m2": 4.24, "asymmetry": 0.13, "isotope": "14N", "quadrupole_coupling_size_MHz": 2.1, "highest_NQR_line_MHz": 1.64}, "N3": {"Vzz_1e21_V_per_m2": 3.36, "asymmetry": 0.49, "isotope": "14N", "quadrupole_coupling_size_MHz": 1.66, "highest_NQR_line_MHz": 1.45}, "N4": {"Vzz_1e21_V_per_m2": -0.89, "asymmetry": 0.11, "isotope": "14N", "quadrupole_coupling_size_MHz": 0.439, "highest_NQR_line_MHz": 0.341}, "N5": {"Vzz_1e21_V_per_m2": -8.64, "asymmetry": 0.46, "isotope": "14N", "quadrupole_coupling_size_MHz": 4.27, "highest_NQR_line_MHz": 3.69}, "N6": {"Vzz_1e21_V_per_m2": 4.32, "asymmetry": 0.25, "isotope": "14N", "quadrupole_coupling_size_MHz": 2.13, "highest_NQR_line_MHz": 1.74}, "N7": {"Vzz_1e21_V_per_m2": -0.87, "asymmetry": 0.12, "isotope": "14N", "quadrupole_coupling_size_MHz": 0.43, "highest_NQR_line_MHz": 0.336}, "N8": {"Vzz_1e21_V_per_m2": 5.12, "asymmetry": 0.15, "isotope": "14N", "quadrupole_coupling_size_MHz": 2.53, "highest_NQR_line_MHz": 1.99}, "H1": {"Vzz_1e21_V_per_m2": 2.72, "asymmetry": 0.08, "isotope": "2H", "quadrupole_coupling_size_MHz": 0.188, "highest_NQR_line_MHz": 0.145}, "H2": {"Vzz_1e21_V_per_m2": 2.94, "asymmetry": 0.16, "isotope": "2H", "quadrupole_coupling_size_MHz": 0.203, "highest_NQR_line_MHz": 0.161}, "H3": {"Vzz_1e21_V_per_m2": 2.69, "asymmetry": 0.07, "isotope": "2H", "quadrupole_coupling_size_MHz": 0.186, "highest_NQR_line_MHz": 0.143}, "H4": {"Vzz_1e21_V_per_m2": 2.72, "asymmetry": 0.02, "isotope": "2H", "quadrupole_coupling_size_MHz": 0.188, "highest_NQR_line_MHz": 0.142}, "H5": {"Vzz_1e21_V_per_m2": 2.71, "asymmetry": 0.04, "isotope": "2H", "quadrupole_coupling_size_MHz": 0.187, "highest_NQR_line_MHz": 0.143}, "H6": {"Vzz_1e21_V_per_m2": 3.43, "asymmetry": 0.12, "isotope": "2H", "quadrupole_coupling_size_MHz": 0.237, "highest_NQR_line_MHz": 0.185}, "H7": {"Vzz_1e21_V_per_m2": 2.81, "asymmetry": 0.03, "isotope": "2H", "quadrupole_coupling_size_MHz": 0.194, "highest_NQR_line_MHz": 0.147}, "H8": {"Vzz_1e21_V_per_m2": 2.83, "asymmetry": 0.03, "isotope": "2H", "quadrupole_coupling_size_MHz": 0.196, "highest_NQR_line_MHz": 0.148}, "H9": {"Vzz_1e21_V_per_m2": 2.83, "asymmetry": 0.08, "isotope": "2H", "quadrupole_coupling_size_MHz": 0.195, "highest_NQR_line_MHz": 0.15}, "H10": {"Vzz_1e21_V_per_m2": 2.84, "asymmetry": 0.03, "isotope": "2H", "quadrupole_coupling_size_MHz": 0.196, "highest_NQR_line_MHz": 0.148}}}, "ground_state": {"method": "r²SCAN+rVV10", "program": "dft", "energy_above_hull_meV_per_atom": 269, "magnetic_order": "ferrimagnetic"}, "notes_on_the_results": {"notes": ["By Löwdin's projections, Mn1's d orbitals hold 5.21 electrons, and dxy + dx²−y² − (dxz + dyz)/2 − dz² is +0.02, with z along the axis of Vzz; Mn2's d orbitals hold 5.24 electrons, and dxy + dx²−y² − (dxz + dyz)/2 − dz² is 0.00, with z along the axis of Vzz. These counts move charge from anions to cations, so they compare only between sites with like neighbours, and to about 0.03 electron. A positive imbalance makes Vzz more positive, but uneven p orbitals, which aren't counted, often outweigh it.", "Where the asymmetry is near 1, Vzz's sign and axis say little.", "The remaining notes are on the crystal's structure and ground state.", "Its volume ends 6% smaller than in the measured structure from which it began. The calculation leaves out thermal and zero-point expansion.", "Its opposed Mn moments are equal, as in an antiferromagnet, and it counts as ferrimagnetic only because no symmetry relates their sites."]}, "run_times": {"this_property": ["r²SCAN+rVV10 single point with electric field gradients (52 atoms, 96 k-points, spin-polarised): 84 s on 16 vCPUs (AMD EPYC).", "r²SCAN+rVV10 single point (52 atoms, 96 k-points, spin-polarised): 1.9 min on 16 vCPUs (AMD EPYC).", "Together these used 53 vCPU-minutes."]}}